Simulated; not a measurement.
{"formula": "RbHPO3F", "space_group": "P2_1/c", "property": "Bader charges", "method": {"name": "r²SCAN, with Bader's analysis of the density", "program": "our DFT code", "known_error": "In our tests on over 100 crystals, our DFT code's and VASP's mean charges of an element differed by 0.01 e in the median, and by about 0.3 e at most, in perchlorates, where our DFT code's match a calculation with all the electrons."}, "notes": ["Sites are numbered by element in the order of the structure's list, and are given only where an element's atoms differ by 0.05 e or more.", "A Bader charge is not an oxidation state: in a salt it's usually smaller, and in an alloy it also counts how the atoms share the space.", "Our own script averages the atoms' charges, and gives any maximum of the density on a bond between two like atoms of a non-metal or metalloid to those atoms.", "The remaining notes are on the crystal's structure and ground state.", "The gap in r²SCAN is typically 20 to 30% too narrow, by our tests."], "caution": "The crystal's structure or ground state is in some doubt; see the notes after the results.", "values": {"mean_charges_e": {"Rb": 0.91, "H": 0.67, "P": 3.87, "O": -1.53, "F": -0.85}, "charges_of_unlike_sites_e": {"O1": -1.57, "O2": -1.55, "O3": -1.49, "O4": -1.54, "O5": -1.56, "O6": -1.49}, "mean_basin_volumes_Å3": {"Rb": 26.8, "H": 1.2, "P": 3.0, "O": 19.3, "F": 16.1}}, "structure": {"cell": {"a": 7.426, "b": 15.616, "c": 9.082, "beta": 126.22}, "sites": [["Rb", "4e", 0.0197, 0.0494, 0.2752], ["Rb", "4e", 0.316, 0.2038, 0.7534], ["H", "4e", 0.2111, 0.5947, 0.6072], ["H", "4e", 0.3464, 0.6191, 0.028], ["P", "4e", 0.1346, 0.7008, 0.7211], ["P", "4e", 0.4937, 0.0339, 0.2324], ["O", "4e", 0.0397, 0.2317, 0.3672], ["O", "4e", 0.1274, 0.6358, 0.8395], ["O", "4e", 0.1653, 0.6581, 0.5809], ["O", "4e", 0.2622, 0.5023, 0.6208], ["O", "4e", 0.3098, 0.0238, 0.6639], ["O", "4e", 0.5016, 0.1094, 0.3505], ["F", "4e", 0.3702, 0.7527, 0.3531], ["F", "4e", 0.4867, 0.5837, 0.4105]], "relaxed_in": "r²SCAN", "starting_structure": "a measured one from the Crystallography Open Database"}, "ground_state": {"method": "r²SCAN", "program": "our DFT code", "energy_above_hull_meV_per_atom": 0, "magnetic_order": "none"}, "notes_on_the_results": {"notes": ["The remaining notes are on the crystal's structure and ground state.", "Learned potentials relaxed some other structures of this formula and put them higher, and DFT didn't calculate them, so one may still be lower."]}, "run_times": {"this_property": ["Our DFT code, r²SCAN single point with Bader charges (56 atoms, 48 k-points): 44 s on 16 vCPUs (AMD EPYC)."]}}